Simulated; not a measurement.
{"material": "amorphous In₃₃Sn₂₈Al₂₄Mg₁₅ oxide", "family": "amorphous oxide semiconductors", "design": {"base": "In", "second": "Sn", "second_percent": 28, "third": "Al", "third_percent": 24, "fourth": "Mg", "fourth_percent": 15}, "nominal_atomic_percent": {"Al": 9.36, "In": 12.87, "Mg": 5.85, "O": 61.01, "Sn": 10.92}, "method": "One cell of this glass, which learned potentials quenched from the melt and DFT then relaxed. One cell's values scatter about the glass's. Springs kept the hot anions from pairing. So fast a quench leaves more disorder than a real glass has, and the composition may really crystallise or unmix. VASP then calculated the cells in r²SCAN+rVV10 at one k-point, without spin. A cell counts as relaxed if no force is over 0.15 eV/Å. A learned potential proposes how the ions follow a strain or a field, and directions in which it slides are pinned. That can leave one cell's modulus a fifth too high. The moduli are Voigt's averages, an upper bound. Neighbours are counted within 1.32 times the cation's usual distance to its three nearest anions, and their means are over the cations. The mean bond length averages each kind of bond's median. The formation energy is from the elements' crystals and molecules, whose runs had their own cutoff and k-meshes, with no correction. The electrons' responses are plain r²SCAN's. The spectrum is of independent electrons on a finer mesh, with the empty bands raised by HSE06's shift. Tauc's line is fitted where α is 30,000 to 200,000 per cm, and no gap is given where it ends well below the cells' lowest transitions. The index is at 633 nm, from ε∞ in a finite field, with that spectrum's dispersion.", "check_against_measurements": {"summary": "Against measurements on dense films and bulk glasses of oxides and oxynitrides, this method's mean error, and its root-mean-square error in a change, were: density 1% low and 5% (45 cases); Young's modulus 18% low and 21% (29 cases); index 1% high and 3% (34 cases); dielectric constant κ 3% low and 37% (76 cases); Tauc gap 13% low and 23% (31 cases, and 1 with no value). Over amorphous materials of all sorts, they were 1% high and 2% for 50 bond lengths, and 1% high and 13% for 53 coordination numbers. No formation energy or thermal conductivity was compared.", "properties": {"density": {"bar": "met", "least_change_taken_as_resolved": "12%"}, "Young's modulus": {"bar": "missed, with an error in a change of 21% (23% among films), against a bar of 11% and 64% for predicting no change", "least_change_taken_as_resolved": "26%"}, "refractive index": {"bar": "missed, with an error in a change of 4.1% among films, against a bar of 3.5% and 19% for predicting no change", "least_change_taken_as_resolved": "7%"}, "dielectric constant κ": {"bar": "missed, with an error in a change of 37% (45% among films), against a bar of 15% and 90% for predicting no change", "least_change_taken_as_resolved": "57%"}, "mean bond length": {"bar": "missed, with an error in a change of 2.7% among films, against a bar of 2% and 22% for predicting no change", "least_change_taken_as_resolved": "4%"}, "mean coordination number": {"bar": "missed, with an error in a change of 13% (15% among films), against a bar of 10% and 69% for predicting no change", "least_change_taken_as_resolved": "17%"}}}, "atoms_in_the_cell": {"Al": 9, "In": 13, "Mg": 6, "O": 61, "Sn": 11}, "density_g_per_cm3": 5.581, "youngs_modulus_gpa": 113.896, "mean_coordination": 5.462, "mean_bond_length_angstrom": 2.046, "formation_energy_ev_per_atom": -2.237, "static_dielectric_constant": 12.682, "refractive_index": 1.941, "bulk_modulus_gpa": 116.188, "shear_modulus_gpa": 42.606, "electronic_dielectric_constant": 3.622, "hse06_gap_between_levels_at_gamma_ev": 2.922, "failures": [], "structure_from_the_learned_potential": {"cubic_cell_side_angstrom": 10.753, "positions_angstrom": {"Al": [[6.769, 4.102, 2.288], [6.256, 6.419, 8.999], [6.372, 1.87, 3.886], [10.57, 8.988, 2.156], [9.892, 4.429, 5.598], [0.986, 6.287, 1.206], [0.507, 1.787, 5.56], [8.478, 2.77, 0.299], [1.197, 10.212, 4.276]], "In": [[0.774, 1.064, 0.956], [3.729, 5.389, 2.361], [8.326, 6.318, 0.882], [9.209, 1.302, 3.259], [7.187, 5.754, 4.793], [3.521, 0.471, 5.761], [9.166, 7.014, 7.224], [7.26, 8.667, 2.895], [3.68, 2.326, 1.831], [4.286, 7.702, 4.756], [5.619, 3.619, 10.231], [10.643, 5.137, 9.435], [2.602, 2.834, 8.316]], "Mg": [[2.182, 5.48, 6.814], [5.644, 8.636, 10.341], [10.454, 1.698, 8.523], [1.478, 8.758, 10.482], [5.865, 1.14, 8.615], [1.245, 3.8, 3.543]], "O": [[6.308, 3.052, 8.311], [2.144, 9.532, 8.837], [9.681, 1.908, 1.197], [4.843, 5.385, 9.395], [8.095, 4.112, 5.734], [9.351, 6.208, 5.086], [7.015, 1.795, 10.556], [9.634, 10.629, 8.321], [9.33, 3.256, 9.511], [8.318, 8.86, 6.563], [3.832, 1.1, 7.855], [1.799, 9.988, 6.011], [0.965, 2.28, 7.138], [5.299, 1.206, 2.451], [1.854, 4.706, 8.803], [9.051, 7.992, 2.023], [7.412, 5.728, 7.892], [9.034, 2.087, 7.127], [7.89, 10.549, 2.334], [9.225, 7.445, 9.291], [2.597, 10.48, 0.776], [7.639, 0.925, 4.743], [5.16, 5.79, 5.347], [4.967, 1.816, 5.13], [6.735, 0.077, 7.281], [6.103, 3.714, 3.983], [0.874, 4.923, 5.42], [3.262, 3.91, 3.694], [1.888, 1.254, 4.59], [4.403, 9.259, 6.194], [9.872, 4.893, 7.474], [7.576, 2.529, 2.551], [2.459, 7.103, 5.413], [1.384, 1.439, 9.688], [3.664, 7.999, 10.739], [7.393, 9.692, 10.461], [0.216, 8.637, 3.96], [1.713, 2.616, 1.953], [10.361, 2.958, 4.496], [10.555, 9.706, 0.329], [2.947, 9.611, 3.646], [4.25, 7.258, 2.758], [1.335, 8.063, 1.618], [5.094, 4.015, 1.522], [1.041, 5.76, 2.937], [3.889, 2.33, 10.316], [6.479, 8.049, 4.75], [5.093, 10.613, 10.047], [3.439, 3.975, 6.788], [7.255, 5.788, 2.71], [5.539, 9.26, 1.662], [2.508, 5.375, 0.758], [5.855, 8.005, 8.374], [1.099, 6.891, 10.059], [7.52, 4.261, 0.567], [0.408, 7.419, 6.786], [0.224, 10.694, 2.717], [3.117, 6.934, 7.879], [6.662, 6.916, 10.633], [10.208, 5.458, 0.697], [10.243, 0.342, 5.241]], "Sn": [[8.61, 0.253, 6.463], [8.079, 3.75, 7.743], [4.549, 3.831, 5.236], [9.141, 9.362, 9.731], [6.314, 8.97, 6.737], [2.103, 8.452, 7.145], [3.032, 6.243, 9.742], [6.457, 0.278, 0.99], [0.576, 6.817, 4.642], [3.175, 0.33, 9.652], [3.437, 8.901, 1.855]]}}, "structure_relaxed_by_dft": {"cubic_cell_side_angstrom": 10.739, "positions_angstrom": {"Al": [[6.758, 4.111, 2.284], [6.239, 6.411, 8.982], [6.363, 1.875, 3.885], [10.561, 8.976, 2.152], [9.879, 4.419, 5.592], [0.989, 6.279, 1.207], [0.506, 1.785, 5.548], [8.465, 2.772, 0.298], [1.198, 10.201, 4.268]], "In": [[0.772, 1.062, 0.951], [3.717, 5.376, 2.376], [8.324, 6.311, 0.854], [9.198, 1.287, 3.254], [7.173, 5.745, 4.791], [3.515, 0.482, 5.768], [9.15, 7.0, 7.212], [7.245, 8.624, 2.87], [3.67, 2.315, 1.837], [4.274, 7.71, 4.746], [5.602, 3.616, 10.22], [10.632, 5.135, 9.421], [2.595, 2.831, 8.32]], "Mg": [[2.177, 5.472, 6.806], [5.638, 8.634, 10.326], [10.444, 1.691, 8.519], [1.482, 8.748, 10.469], [5.867, 1.138, 8.617], [1.241, 3.79, 3.536]], "O": [[6.298, 3.05, 8.298], [2.14, 9.524, 8.823], [9.661, 1.894, 1.189], [4.834, 5.375, 9.377], [8.08, 4.1, 5.729], [9.336, 6.195, 5.067], [7.006, 1.795, 10.541], [9.62, 10.608, 8.315], [9.313, 3.263, 9.5], [8.309, 8.847, 6.561], [3.836, 1.101, 7.848], [1.793, 9.978, 6.0], [0.968, 2.272, 7.126], [5.297, 1.204, 2.452], [1.85, 4.706, 8.79], [9.049, 7.977, 1.999], [7.401, 5.72, 7.881], [9.032, 2.08, 7.125], [7.888, 10.518, 2.34], [9.214, 7.411, 9.294], [2.595, 10.468, 0.78], [7.625, 0.922, 4.741], [5.141, 5.791, 5.333], [4.963, 1.817, 5.127], [6.726, 0.077, 7.273], [6.093, 3.721, 3.977], [0.871, 4.912, 5.41], [3.252, 3.888, 3.7], [1.89, 1.255, 4.579], [4.391, 9.259, 6.196], [9.86, 4.885, 7.459], [7.569, 2.535, 2.549], [2.452, 7.094, 5.405], [1.38, 1.432, 9.673], [3.662, 7.998, 10.716], [7.389, 9.684, 10.446], [0.212, 8.627, 3.952], [1.703, 2.627, 1.934], [10.345, 2.956, 4.485], [10.548, 9.693, 0.329], [2.943, 9.594, 3.642], [4.243, 7.249, 2.753], [1.342, 8.052, 1.617], [5.084, 4.006, 1.523], [1.062, 5.752, 2.935], [3.876, 2.328, 10.302], [6.468, 8.053, 4.742], [5.091, 10.602, 10.039], [3.435, 3.97, 6.793], [7.244, 5.803, 2.705], [5.533, 9.247, 1.661], [2.515, 5.374, 0.757], [5.847, 8.0, 8.36], [1.095, 6.885, 10.052], [7.512, 4.265, 0.568], [0.401, 7.413, 6.785], [0.231, 10.681, 2.712], [3.114, 6.926, 7.868], [6.648, 6.913, 10.613], [10.204, 5.439, 0.706], [10.23, 0.341, 5.229]], "Sn": [[8.598, 0.252, 6.455], [8.072, 3.74, 7.737], [4.542, 3.827, 5.24], [9.135, 9.336, 9.724], [6.303, 8.963, 6.724], [2.099, 8.444, 7.133], [3.032, 6.237, 9.732], [6.458, 0.276, 0.997], [0.573, 6.809, 4.634], [3.175, 0.326, 9.641], [3.438, 8.888, 1.849]]}}, "run_times": ["melt and quench on the learned potential PET-MAD-S 1.6 (with VASP's single points, to correct its pressure), 6 runs (97 to 100 atoms): 2,733 to 4,899 s each on 16 vCPUs (AMD EPYC).", "r²SCAN+rVV10 relaxation in VASP, 6 runs (97 to 100 atoms): 443 to 1,827 s each on 16 vCPUs (AMD EPYC).", "r²SCAN response to a field in VASP, 4 runs (100 atoms): 862 to 2,056 s each on 16 vCPUs (AMD EPYC, Intel Xeon).", "r²SCAN+rVV10 force constants in VASP, 4 runs (100 atoms): 794 to 1,162 s each on 16 vCPUs (AMD EPYC).", "r²SCAN+rVV10 elastic constants in VASP, 6 runs (97 to 100 atoms): 1,024 to 2,089 s each on 16 vCPUs (AMD EPYC, Intel Xeon).", "HSE06 levels in VASP, 4 runs (100 atoms): 214 to 396 s each on 16 vCPUs (AMD EPYC).", "r²SCAN optical spectrum in VASP, 4 runs (100 atoms): 1,398 to 2,191 s each on 16 vCPUs (AMD EPYC)."]}